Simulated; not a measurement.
{"formula": "Cs3Bi2Br9", "space_group": "P-3m1", "property": "effective masses", "method": {"name": "r²SCAN+rVV10 without spin–orbit coupling or phonons, as the bare bands' conductivity masses, averaged over each edge's carriers at 300 K", "program": "The DFT code and BoltzTraP2 26.3.1", "known_error": "Without spin–orbit coupling, masses in compounds of Tl, Pb, Bi, Po or At can be far off, and in our tests on two lead chalcogenides were about four times the measured ones or more."}, "notes": ["A carrier's mass is the harmonic mean over directions.", "The distance to the next band is the least at one k-point, among the states within 0.1 eV of the edge.", "Spin–orbit coupling on its heavy atoms can change the masses markedly.", "Coordinates of k are in the reciprocal axes of the conventional cell.", "The remaining notes are on the crystal's structure and ground state.", "Without spin–orbit coupling, the gap in r²SCAN+rVV10 of a compound of Pb, Bi or Po can be far wider than the real one, as it is in PbTe and Bi₂Te₃.", "With spin–orbit coupling a gap in r²SCAN+rVV10 is usually too narrow, so it needn't be nearer the real one than the gap without."], "caution": "Some of these results are doubtful; see the notes after them.", "values": {"electron_mass_mₑ": 0.42, "electron_masses_by_direction_mₑ": {"in the ab plane": 0.34, "along c": 0.74}, "electron_density_of_states_mass_mₑ": 0.43, "effective_density_of_conduction_states_at_300_K_per_cm3": 7e+18, "conduction_bottom_at": "Γ", "distance_to_the_next_conduction_band_eV": 0.46, "hole_mass_mₑ": 1.3, "hole_masses_by_direction_mₑ": {"in the ab plane": 2.4, "along c": 0.64}, "hole_density_of_states_mass_mₑ": 3.3, "effective_density_of_valence_states_at_300_K_per_cm3": 1.5e+20, "valence_top_at": "near k = (0.11, 0.11, 0)", "distance_to_the_next_valence_band_eV": 0.52}, "structure": {"cell": {"a": 7.896, "c": 9.795}, "sites": [["Cs", "1a", 0, 0, 0], ["Cs", "2d", "1/3", "2/3", 0.3359], ["Bi", "2d", "1/3", "2/3", 0.8067], ["Br", "3e", 0.5, 0, 0], ["Br", "6i", 0.1638, 0.8362, 0.6591]], "relaxed_in": "r²SCAN+rVV10", "starting_structure": "a calculated one from the Materials Project"}, "ground_state": {"method": "r²SCAN+rVV10", "program": "dft", "energy_above_hull_meV_per_atom": 0, "magnetic_order": "none"}, "notes_on_the_results": {"notes": ["With spin–orbit coupling the conduction bottom is at A, so the electrons' masses may differ from these.", "The remaining notes are on the crystal's structure and ground state.", "The crystal's relaxation began in space group C2/c with 28 atoms in the primitive cell, and ended within 0.03 Å of the higher symmetry of space group P-3m1."]}, "run_times": {"this_property": ["r²SCAN+rVV10 single point with band energies, 5 runs (14 atoms, 18 k-points): from 8 s (bands at 20 k-points) to 31 s (bands at 320 k-points) on 16 vCPUs (AMD EPYC), summing to 1.7 min.", "r²SCAN+rVV10 single point with band energies (14 atoms, 18 k-points, bands at 1 k-point): 10 s on 4 vCPUs (AMD EPYC).", "BoltzTraP2, band interpolation and Boltzmann transport (14 atoms, 5 bands, 304 irreducible k-points): 4 s on 4 vCPUs (AMD EPYC).", "Together these used 28 vCPU-minutes."]}}